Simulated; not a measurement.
{"formula": "La3IrO7", "space_group": "Cmcm", "property": "refractive index and optical absorption", "method": {"name": "r²SCAN by independent particles, moved to HSE06's gap, without excitons, local fields, phonons or spin–orbit coupling", "program": "dft", "known_error": "We have no test on magnets, and in our tests on 54 other crystals with direct gaps over 1.2 eV, it missed the refractive index measured below the gap by 3% on average."}, "notes": ["Spin–orbit coupling, which is left out, may change the gap and this spectrum.", "The onsets share the error of HSE06's gap. In our one test on a magnet of a 4d or 5d metal HSE06's gap was about 2 eV wider than the measured one, and in 44 magnetic insulators of 3d metals it missed by 0.7 eV on average.", "The remaining notes are on the crystal's structure and ground state.", "The ground state's band edges weren't searched for again with spin–orbit coupling, so its gap with that may be too wide. The ground state's two gaps alone don't show whether spin–orbit coupling has inverted the bands.", "The magnetic orders were compared without spin–orbit coupling, which is strong on Ir, and can change which is lowest.", "r²SCAN can choose the wrong magnetic order, or give one to a crystal that really has none."], "caution": "Some of these results are doubtful; see the notes after them.", "values": {"refractive_index_at_long_wavelengths": 2.38, "electronic_permittivity": 5.67, "refractive_index_at_589_nm": 2.8, "refractive_index_at_589_nm_by_polarisation": {"along a": 2.53, "along b": 2.53, "along c": 3.28}, "birefringence_at_long_wavelengths": 0.116, "birefringence_at_589_nm": 0.759, "abbe_number": null, "onset_of_direct_absorption_at_1_per_μm_eV": 1.4, "onset_above_band_gap_eV": 0.02, "onset_of_direct_absorption_at_10_per_μm_eV": 2.17, "direct_absorption_at_589_nm_per_μm": 1.8, "efficiency_of_an_ideal_solar_cell_0.5_μm_thick_by_direct_absorption_percent": 28.5}, "structure": {"cell": {"a": 11.264, "b": 7.446, "c": 7.608}, "sites": [["La", "4a", 0, 0, 0], ["La", "8g", 0.2208, 0.3156, 0.25], ["Ir", "4b", 0, 0.5, 0], ["O", "4c", 0, 0.4112, 0.25], ["O", "8g", 0.1299, 0.031, 0.25], ["O", "16h", 0.1249, 0.3199, 0.542]], "relaxed_in": "r²SCAN", "starting_structure": "a calculated one from the Materials Project"}, "ground_state": {"method": "r²SCAN", "program": "dft", "energy_above_hull_meV_per_atom": 0, "magnetic_order": "antiferromagnetic"}, "notes_on_the_results": {"notes": ["Every transition is moved up by 1.12 eV, which makes the least direct gap 1.38 eV, as in HSE06. That is also its band gap.", "The transition across r²SCAN's least direct gap is forbidden or nearly so: its Kane energy 2|p|²/m is under 0.01 eV. The first transition at that point whose mean Kane energy is 1 eV or more lies 2.80 eV higher.", "Some polarisation reaches 1 per μm at 1.39 eV, and at 1.69 eV all of them do, a spread of 0.31 eV. By axis, it is first reached at 1.40 eV along a, 1.40 eV along b and 1.39 eV along c.", "Up to 8 eV, the mean ε₂, smoothed, has peaks of 1.0 at 1.8 eV, 3.1 at 2.3 eV and 5.2 at 3.7 eV.", "Light of 589 nm lies above the direct gap, so the index there is the real part of a complex one, which we haven't tested and which can change fast with the wavelength. The mean index doesn't rise from 656 nm to 486, where it is 2.47 and 2.06, so it has no Abbe number.", "Sunlight (AM1.5G) offers 33.6 mA/cm² above the band gap of 1.38 eV, of which a film 500 nm thick on a mirror, with no reflection at its front, absorbs 28.6. With only the radiative loss of a perfect absorber with that gap, a film's efficiency would be 28.5%. That is as uncertain as the absorption near the edge.", "The shift exceeds the gap that it corrects, so the strength of the absorption near the edge is uncertain. Where that absorption is strong, the index is uncertain too, even at long wavelengths. In a magnet one shift for all transitions is crude, and those within an ion's own shell, which colour many such crystals, are missing. If p, d or f levels of Ir form a band edge, spin–orbit coupling mixes them, which can brighten a weak or forbidden transition, though not one that parity forbids, and can shrink the spread between polarisations. r²SCAN misplaces the f levels of La, so the transitions from or to them are unreliable.", "The order of its spins splits polarisations that the given structure makes alike, so the spread of the onsets is unsure, and the birefringence may owe something to that order.", "HSE06 can hold up moments and open a false gap in a compound of a 4d or 5d metal that is really a metal, as many ruthenates and molybdates are.", "The remaining notes are on the crystal's structure and ground state.", "Without a U, the gap in r²SCAN of a compound with moments on an open d shell can be several times too narrow.", "By the formula's charges, its Ir has four 5d electrons, and in an octahedron spin–orbit coupling usually leaves such an ion with no moment (J = 0). So the real crystal may well have no moments on Ir, and no order of them. In our tests K₂OsBr₆ and Ba₂YIrO₆ kept their moments even with the coupling, though both are really non-magnetic (Warzanowski et al., doi:10.1103/PhysRevB.108.125120, 2023; and Hammerath et al., arXiv:1707.06027, 2017)."]}, "run_times": {"this_property": ["HSE06 single point with band energies (44 atoms, 12 k-points, bands at 2 k-points, spin-polarised): 17 min on 32 vCPUs (Intel Xeon).", "r²SCAN single point with independent-particle optics (44 atoms, 160 k-points, 299 empty bands, spin-polarised): 1.7 h on 32 vCPUs (Intel Xeon).", "r²SCAN single point with independent-particle optics (44 atoms, 160 k-points, 1 k-point for the optics, 215 empty bands, spin-polarised): 5.0 min on 16 vCPUs (Intel Xeon).", "Together these used 66 vCPU-hours."]}}